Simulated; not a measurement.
{"formula": "Cs6PdBi2", "space_group": "R-3m", "property": "band gap", "method": {"name": "HSE06, without phonons or spin–orbit coupling, but for the values that name the coupling", "program": "dft", "known_error": "In our tests on nine compounds of Pd, Pt or Ir without moments, none an oxide, fluoride or chloride, HSE06 missed the measured gap by 0.3 eV on average, either way."}, "notes": ["The change that spin–orbit coupling makes to the gap is from HSE06 made self-consistent with it.", "Coordinates of k are in the reciprocal axes of the conventional cell."], "caution": "Some of these results are doubtful; see the notes after them.", "structure": {"cell": {"a": 6.483, "c": 34.311}, "sites": [["Cs", "6c", 0, 0, 0.1939], ["Cs", "6c", 0, 0, 0.3078], ["Cs", "6c", 0, 0, 0.4201], ["Pd", "3a", 0, 0, 0], ["Bi", "6c", 0, 0, 0.0808]], "relaxed_in": "r²SCAN+rVV10", "starting_structure": "a guess, made by putting other elements into a known structure and scaling its cell"}, "values": {"band_gap_eV": 0.11, "gap_type": "indirect", "valence_top_at": "zone-boundary point k = (0.5, 0, 0.5)", "conduction_bottom_at": "Γ", "least_direct_gap_eV": 0.48, "least_direct_gap_at": "Γ", "band_gap_with_spin_orbit_eV": 0.0}, "ground_state": {"method": "r²SCAN+rVV10", "program": "dft", "energy_above_hull_meV_per_atom": 74, "band_gap_eV": 0.0, "band_gap_with_spin_orbit_eV": 0.0, "magnetic_order": "none"}, "notes_on_the_results": {"notes": ["With the coupling, any gap is under 0.05 eV.", "The remaining notes are on the crystal's structure and ground state.", "The ground state's bands, in r²SCAN+rVV10, touch or overlap only slightly, and that functional can close a real gap.", "Spin–orbit coupling takes the ground state's density of states at the Fermi level from 0.09 to 0.39 per eV per atom."]}, "run_times": {"this_property": ["HSE06 single point with band energies, 6 runs (9 atoms): from 8 s (16 k-points, bands at 1 k-point) to 67 s (49 k-points, bands at 3 k-points) on 16 vCPUs, summing to 3.3 min.", "HSE06+SOC single point with band energies (9 atoms, 25 k-points, bands at 1 k-point): 95 s on 32 vCPUs (Intel Xeon).", "Together these used 1.7 vCPU-hours."]}}